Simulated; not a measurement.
{"material": "amorphous SiO₂/largely crystalline HfO₂ with an oxide layer of 75% Pr and 25% Sr", "family": "dipole layers between amorphous silica and largely crystalline hafnia", "design": {"dopant": "Sr", "codopant": "Pr", "share": 75}, "added_cations_1e14_per_cm2": {"Pr": 5.44, "Sr": 1.81}, "method": "Learned potentials made this structure. NEP89 quenched the two films, and PET-MAD relaxed them, and then, with every mass set to 25 u, melted the middle of the stack at 5000 K, held it at 3200 K for 4.5 ps, cooled it to 1400 K in 9 ps and then to 100 K, and relaxed it. r²SCAN in our DFT code at 500 eV (PAW, Γ point, dipole correction) then relaxed it for up to 12 steps, towards 0.12 eV/Å. Atoms tagged 0 stayed where the potentials put them, and those tagged 2 moved as one body. The undoped stacks' and crystalline oxides' values were calculated beforehand in our DFT code, with the same PAW files. A threshold shift is the vacuum step of a blank, which is the same stack with a layer of HfO₂, less this stack's. The learned potential is poor for open 4f shells, so it melted La in place of Pr, and only the DFT relaxation tells the two apart. There Pr is trivalent, with its 4f electrons held in the core, so their levels are left out of the gap.", "check_against_measurements": "This method missed its check: for six elements, differences between mean shifts were 0.32 V off, where 0.25 was allowed and predicting no change gives 0.44. That supports a large change's direction, and not its size. The other quantities are unchecked. No measured shift was compared for Pr. Measured with Sr alone, in other stacks: the most negative of five caps of unknown dose (Kirsch et al., Applied Physics Letters, 2008), whose shifts were 0.25 to 0.6 V in size (Sivasubramani et al., VLSI Symposium 2007).", "limits": "There is no silicon channel, gate metal or fixed charge, and the layer was put at the interface by hand. The potentials have no explicit long-range electrostatics. PET-MAD's energies favour large dipoles more than r²SCAN's do, so it probably exaggerates differences between layers. The slab's free faces can set its gap. The melt's height is fixed by an assumed volume for each oxide, which the added thickness mostly repeats.", "note": "This is one small glass. Its step scatters from glass to glass by 0.6 to 1.2 V, depending on the layer, so only the mean of many is a prediction. A state's shares are as our DFT code divides it among the atoms, and another division would give other shares.", "caution": "Some of these results are doubtful; see the notes after them.", "zero_of_the_shifts": "The blank only adds HfO₂ to HfO₂, which should shift nothing, yet its vacuum step lies 0.26 ± 0.05 V from that of the stack with no layer, for an unknown cause. So the zero of these shifts is unsure by about that much, and those from the blank were mostly more negative than the measured ones.", "threshold_shift_of_all_cells_V": {"mean": -0.801, "standard_error": 0.067, "cells": 128, "mean_from_the_stack_with_no_layer": -0.536}, "r2SCAN": {"vacuum_step_hafnia_less_silica_eV": -0.226, "slab_gap_eV": 4.062, "highest_filled_state_shares": {"O": 0.95, "Si": 0.0, "Hf": 0.04, "Pr": 0.0, "Sr": 0.0}, "lowest_empty_state_shares": {"O": 0.64, "Si": 0.09, "Hf": 0.07, "Pr": 0.13, "Sr": 0.06}, "threshold_shift_V": -0.542, "largest_force_left_eV_per_angstrom": 0.706, "dopants": {"Pr": {"effective_coordination_number": 5.34, "oxygen_bond_angstrom": 2.425, "share_of_its_oxygens_on_Si": 0.4, "share_of_its_oxygens_on_Hf": 0.6}, "Sr": {"effective_coordination_number": 4.98, "oxygen_bond_angstrom": 2.494, "share_of_its_oxygens_on_Si": 0.3, "share_of_its_oxygens_on_Hf": 0.7}}, "Si_O_Si_bridges": 44, "oxygens_on_one_Si": 8, "O_O_bonds": 0}, "structure_from_the_learned_potentials": {"cell_angstrom": [10.5, 10.5, 30.0], "elements": "O Si Si O O Si Si O O Si O O O O O O Si Si O O O O O Si O O O O O Si O O Si Si Si O O O O O Si O Si O O Si O Si O O O O O O Si Si Si O Si O Si O O O O O Si Si Si O O O O O Hf O O O O O Hf O Hf O Hf O O O O Hf O O O O O Hf O Hf Hf O Hf O O Hf Hf O O O O Hf O O Hf O O Hf Hf O Hf Hf O Hf Hf O O O Hf O O O O Hf O Hf O O Hf Hf O O O O O O O O O Pr Pr Pr O O O O Pr Sr Pr Pr O O O O Sr", "tags": "1000100101101101111100110000111110100111001011001001100111001011001001112222122121212212112222211222212112121122122112121111112121122112221111111111111111111111111", "positions_angstrom": [[10.224, 1.052, 11.743], [0.858, 0.258, 6.871], [0.683, 7.931, 6.523], [0.767, 7.976, 8.153], [3.629, 6.527, 18.713], [5.648, 7.048, 6.777], [1.409, 3.101, 6.936], [4.599, 6.613, 13.46], [6.904, 7.275, 5.725], [4.838, 1.494, 10.687], [6.177, 7.97, 15.103], [8.52, 2.298, 8.398], [4.693, 2.473, 11.95], [5.677, 8.543, 12.159], [2.857, 6.079, 8.242], [4.317, 10.486, 11.073], [0.669, 5.472, 11.801], [4.58, 7.644, 14.967], [10.174, 9.403, 13.247], [2.224, 9.043, 10.163], [10.346, 3.455, 6.677], [1.143, 9.414, 5.989], [1.289, 2.408, 13.572], [9.71, 9.991, 11.826], [4.306, 6.373, 6.121], [8.108, 4.556, 7.177], [7.948, 8.412, 7.81], [8.141, 2.042, 5.925], [8.018, 9.982, 11.902], [7.484, 2.502, 9.662], [10.007, 6.615, 11.642], [1.65, 5.923, 10.59], [4.414, 7.502, 12.108], [8.178, 8.204, 6.189], [6.958, 8.924, 11.259], [1.36, 10.481, 8.393], [1.685, 6.778, 5.995], [3.843, 1.825, 9.421], [6.455, 9.332, 9.807], [2.061, 0.23, 12.371], [8.206, 0.493, 6.479], [6.148, 6.028, 7.925], [8.805, 3.678, 12.028], [6.993, 0.261, 7.573], [1.922, 2.529, 11.093], [2.938, 9.739, 11.429], [1.627, 2.932, 8.523], [8.802, 3.104, 7.002], [10.163, 9.352, 10.34], [5.395, 8.51, 7.507], [6.852, 3.969, 9.428], [8.263, 2.537, 11.063], [4.197, 6.658, 10.717], [9.749, 0.4, 6.993], [2.838, 5.842, 6.648], [2.691, 2.885, 9.71], [8.597, 6.276, 10.937], [7.682, 7.517, 11.243], [6.639, 9.308, 8.242], [1.596, 1.596, 6.303], [1.169, 1.606, 12.198], [2.412, 4.269, 6.363], [3.137, 8.437, 12.361], [6.3, 1.452, 9.966], [9.667, 7.594, 5.999], [8.064, 9.692, 5.484], [3.067, 5.82, 9.836], [0.899, 9.18, 9.244], [7.376, 5.182, 8.494], [8.52, 5.96, 9.359], [10.287, 4.108, 11.481], [3.489, 4.272, 9.99], [4.674, 6.494, 22.705], [4.344, 8.244, 24.516], [3.195, 9.994, 24.09], [7.153, 4.744, 24.469], [1.328, 7.748, 16.457], [9.597, 8.247, 24.513], [7.195, 9.998, 22.51], [6.45, 6.102, 18.616], [0.532, 1.244, 22.983], [6.432, 3.286, 18.518], [5.788, 4.744, 22.991], [1.733, 4.512, 16.261], [3.198, 2.994, 24.087], [1.9, 4.75, 24.466], [9.536, 9.718, 16.19], [7.201, 6.488, 22.508], [3.939, 3.911, 17.754], [1.684, 10.083, 20.374], [4.671, 2.994, 22.697], [4.67, 9.997, 22.705], [9.922, 6.498, 22.7], [1.899, 1.244, 24.456], [9.596, 4.75, 24.516], [2.302, 6.807, 20.361], [8.942, 6.145, 18.593], [8.451, 6.495, 24.093], [5.786, 1.247, 22.994], [9.594, 1.24, 24.511], [8.45, 2.996, 24.098], [8.779, 8.124, 20.319], [1.946, 2.998, 22.503], [7.254, 2.81, 20.404], [10.261, 4.636, 19.195], [7.202, 2.995, 22.512], [0.736, 4.603, 20.905], [9.922, 2.998, 22.708], [0.734, 1.361, 20.954], [7.745, 9.815, 20.428], [9.916, 9.995, 22.695], [7.155, 8.244, 24.462], [7.694, 4.925, 17.356], [1.946, 9.992, 22.503], [1.95, 6.494, 22.503], [2.486, 2.592, 16.98], [4.812, 4.935, 19.183], [4.34, 1.249, 24.516], [2.463, 6.224, 17.043], [3.198, 6.494, 24.091], [8.547, 4.48, 20.332], [2.177, 2.849, 20.475], [7.533, 6.504, 20.327], [6.374, 4.259, 15.975], [0.527, 10.089, 18.737], [0.834, 8.171, 20.884], [0.537, 4.749, 22.989], [1.398, 5.243, 13.2], [1.903, 8.246, 24.46], [1.078, 6.231, 18.772], [7.67, 9.862, 18.465], [8.449, 9.994, 24.092], [7.152, 1.249, 24.471], [5.472, 2.561, 16.666], [3.127, 8.665, 20.043], [4.342, 4.74, 24.51], [0.536, 8.248, 22.985], [5.784, 8.246, 22.991], [3.874, 2.826, 15.32], [3.085, 1.108, 20.051], [6.03, 4.743, 20.866], [6.074, 1.166, 20.829], [1.231, 3.11, 18.682], [8.574, 1.365, 20.045], [8.678, 3.428, 13.59], [8.737, 5.637, 15.81], [0.9, 1.604, 16.236], [3.335, 3.73, 13.367], [10.32, 3.878, 15.149], [9.962, 8.143, 18.042], [6.867, 1.232, 16.114], [3.597, 8.9, 14.972], [3.997, 1.295, 17.397], [4.079, 6.452, 15.927], [1.308, 9.673, 15.04], [4.807, 10.176, 19.134], [7.585, 9.868, 15.145], [9.489, 1.127, 17.87], [6.259, 8.3, 20.753], [9.233, 3.59, 17.607], [7.904, 5.066, 11.8], [3.279, 4.654, 20.474], [7.048, 5.659, 14.142]]}, "structure_after_r2SCAN": {"cell_angstrom": [10.5, 10.5, 30.0], "elements": "O Si Si O O Si Si O O Si O O O O O O Si Si O O O O O Si O O O O O Si O O Si Si Si O O O O O Si O Si O O Si O Si O O O O O O Si Si Si O Si O Si O O O O O Si Si Si O O O O O Hf O O O O O Hf O Hf O Hf O O O O Hf O O O O O Hf O Hf Hf O Hf O O Hf Hf O O O O Hf O O Hf O O Hf Hf O Hf Hf O Hf Hf O O O Hf O O O O Hf O Hf O O Hf Hf O O O O O O O O O Pr Pr Pr O O O O Pr Sr Pr Pr O O O O Sr", "tags": "1000100101101101111100110000111110100111001011001001100111001011001001112222122121212212112222211222212112121122122112121111112121122112221111111111111111111111111", "positions_angstrom": [[10.334, 0.859, 12.022], [0.858, 0.258, 6.871], [0.683, 7.931, 6.523], [0.767, 7.976, 8.153], [4.425, 5.188, 18.324], [5.648, 7.048, 6.777], [1.409, 3.101, 6.936], [4.834, 6.151, 13.052], [6.904, 7.275, 5.725], [4.897, 1.43, 10.625], [6.563, 7.039, 14.871], [8.52, 2.298, 8.398], [4.801, 2.412, 11.874], [5.734, 8.447, 12.142], [2.857, 6.079, 8.242], [4.326, 10.434, 11.026], [0.84, 5.525, 11.702], [4.996, 6.664, 14.708], [10.113, 8.988, 13.143], [2.215, 9.02, 10.184], [10.346, 3.455, 6.677], [1.143, 9.414, 5.989], [1.59, 2.387, 13.481], [9.739, 9.849, 11.849], [4.306, 6.373, 6.121], [8.108, 4.556, 7.177], [7.948, 8.412, 7.81], [8.141, 2.042, 5.925], [8.065, 9.886, 11.905], [7.538, 2.516, 9.685], [10.104, 6.593, 11.563], [1.777, 6.133, 10.554], [4.572, 7.314, 11.946], [8.178, 8.204, 6.189], [7.015, 8.839, 11.251], [1.36, 10.481, 8.393], [1.685, 6.778, 5.995], [3.966, 1.838, 9.334], [6.501, 9.291, 9.812], [2.152, -0.063, 12.554], [8.206, 0.493, 6.479], [6.148, 6.028, 7.925], [9.181, 3.607, 11.905], [6.993, 0.261, 7.573], [1.927, 1.992, 10.922], [3.019, 9.598, 11.451], [1.627, 2.932, 8.523], [8.802, 3.104, 7.002], [10.164, 9.344, 10.316], [5.395, 8.51, 7.507], [6.852, 3.969, 9.428], [8.499, 2.501, 10.976], [4.362, 6.624, 10.482], [9.749, 0.4, 6.993], [2.838, 5.842, 6.648], [2.689, 2.738, 9.71], [8.683, 6.209, 10.921], [7.742, 7.43, 11.232], [6.639, 9.308, 8.242], [1.596, 1.596, 6.303], [1.342, 1.363, 12.293], [2.412, 4.269, 6.363], [3.276, 8.224, 12.317], [6.406, 1.417, 10.005], [9.667, 7.594, 5.999], [8.064, 9.692, 5.484], [3.131, 5.77, 9.803], [0.899, 9.18, 9.244], [7.376, 5.182, 8.494], [8.553, 5.932, 9.334], [10.6, 4.115, 11.264], [3.326, 4.192, 10.093], [5.486, 5.069, 22.358], [5.156, 6.818, 24.169], [4.007, 8.569, 23.743], [7.965, 3.319, 24.122], [1.65, 6.158, 16.022], [10.409, 6.822, 24.166], [8.007, 8.572, 22.163], [7.15, 4.822, 18.454], [1.344, -0.181, 22.636], [7.151, 1.983, 18.18], [6.6, 3.318, 22.644], [2.504, 3.362, 15.95], [4.01, 1.568, 23.74], [2.712, 3.324, 24.119], [10.174, 8.527, 15.963], [8.013, 5.063, 22.161], [4.628, 2.463, 17.565], [2.41, 8.676, 19.998], [5.483, 1.569, 22.35], [5.482, 8.572, 22.358], [10.734, 5.072, 22.353], [2.711, -0.181, 24.109], [10.408, 3.324, 24.169], [3.086, 5.45, 20.018], [9.698, 4.855, 18.554], [9.263, 5.069, 23.746], [6.598, -0.179, 22.648], [10.406, -0.185, 24.164], [9.262, 1.57, 23.751], [9.498, 6.966, 20.021], [2.758, 1.573, 22.156], [7.972, 1.451, 20.05], [11.062, 3.289, 18.833], [8.014, 1.57, 22.165], [1.497, 3.161, 20.546], [10.734, 1.573, 22.361], [1.518, -0.029, 20.594], [8.42, 8.669, 20.018], [10.728, 8.569, 22.348], [7.967, 6.819, 24.115], [8.39, 3.722, 17.268], [2.758, 8.566, 22.156], [2.762, 5.068, 22.156], [3.251, 1.259, 16.514], [5.535, 3.558, 18.907], [5.152, -0.176, 24.169], [3.129, 5.051, 16.776], [4.01, 5.068, 23.744], [9.358, 2.822, 19.772], [2.909, 1.439, 20.089], [8.258, 5.379, 20.1], [7.061, 3.17, 15.834], [1.187, 8.695, 18.408], [1.625, 6.764, 20.548], [1.349, 3.323, 22.642], [1.565, 5.36, 13.104], [2.715, 6.821, 24.113], [1.859, 4.902, 18.45], [8.224, 8.43, 18.065], [9.261, 8.568, 23.745], [7.964, -0.177, 24.124], [6.204, 1.374, 16.327], [3.871, 7.307, 19.606], [5.154, 3.315, 24.164], [1.348, 6.823, 22.638], [6.596, 6.82, 22.644], [4.582, 1.806, 14.989], [3.814, -0.273, 19.59], [6.791, 3.239, 20.546], [6.868, -0.318, 20.428], [1.905, 1.662, 18.262], [9.32, -0.022, 19.582], [9.236, 3.344, 13.462], [9.08, 5.09, 15.929], [1.846, -0.022, 15.867], [3.738, 3.412, 13.623], [10.904, 3.955, 14.984], [10.408, 6.876, 17.691], [7.691, 0.167, 15.766], [3.934, 7.749, 15.111], [4.802, -0.009, 16.867], [4.63, 5.154, 15.297], [1.745, 8.445, 14.661], [5.506, 8.787, 18.567], [8.238, 8.756, 14.84], [10.433, -0.063, 17.442], [6.963, 6.873, 20.455], [10.096, 2.58, 17.026], [8.149, 4.93, 11.78], [4.013, 3.322, 20.152], [7.376, 4.813, 14.249]]}, "notes_on_the_results": {"known_limit": "Where our DFT code holds a lanthanide's 4f shell in the core, it uses pslibrary's PAW files with an added f projector. That projector was set by agreement with VASP, so a repeat in VASP isn't wholly independent. "}, "run_times": ["melt and quench of 2 cells with the learned potential PET-MAD, 64 runs (163 atoms): 2,326 to 5,967 s each on 4 vCPUs (AMD EPYC, Intel Xeon).", "r²SCAN relaxation in our DFT code, 128 runs (163 atoms): 181 to 1,067 s each on 16 vCPUs (AMD EPYC, Intel Xeon).", "HSE06 single point in our DFT code, 4 runs (163 atoms): 485 to 1,467 s each on 16 vCPUs (AMD EPYC, Intel Xeon)."]}